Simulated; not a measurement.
{"pair": "Be–Tc", "atomic_numbers": [4, 43], "series": ["Short-range repulsion between Be and another atom", "Short-range repulsion between Tc and another atom"], "about": "The energy of two neutral atoms as they're pushed together, over that of the separate atoms in the same method. It sets how an ion scatters and slows in plasma etching, sputtering and implantation. Each value is that of the lowest electronic state found with the nuclei at rest. A real collision can be too fast to stay in that state, and can eject electrons, and in a solid the neighbours change the last few eV.", "method": "All-electron calculations in PySCF, spin-unrestricted, with scalar relativity (spin-free X2C), Gaussian nuclei, density fitting and no spin–orbit coupling. The basis is Dyall's uncontracted all-electron triple-zeta one, to which we added even-tempered diffuse functions, and d and f functions in its gaps. It has no counterpoise correction. Of the functionals, r²SCAN is the main one, and only ωB97M-V has a term for dispersion.", "search": "At each distance r²SCAN searched the spins and the numbers of filled σ, π, δ and φ orbitals, in the like double-zeta basis, with real orbitals and the symmetry C2v. It moved one electron at a time, tried the neighbouring distances' configurations and orbitals, and tried opposite spins on the two atoms. The other methods ranked up to twelve of its configurations within 2 eV of its lowest, in that basis. Its own lowest few and each of theirs were then run in the triple-zeta basis, where each method gives its lowest. They all start from r²SCAN's orbitals, so they can miss a state that it puts higher or lacks, as where Hartree–Fock would part the two spins further, or slide into another of the same symmetry. No solution's stability was tested, so one may be a saddle point, and too high. For each free atom, up to eight within 2 eV were run in every method. A d-block atom was also run from every high-spin filling of its s and d orbitals, and of their hybrids. Under about 100 eV, Hartree–Fock then made a like search of its own for the pair, and gives the lower of its two results. MP2 and CCSD(T) weren't run on that search's states. Since r²SCAN doesn't keep Tc's d⁵s², every method, with MP2 and CCSD(T), was also run under about 15 eV from the free atoms' Hartree–Fock orbitals, with Tc in that state and any spins opposed, and gives its lowest result.", "correlated_methods": "CCSD(T) is unrestricted MP2 in the triple-zeta basis, plus the difference between CCSD(T) and MP2 in the double-zeta one, without its highest empty orbitals. For the pair it's the lowest over the configurations that are lowest in r²SCAN, ωB97M-V or MP2. A run with an amplitude over 0.6 has broken down, and isn't counted, for the pair or for an atom. CCSD(T) also needs the same Hartree–Fock determinant in both bases. So under 100 eV it isn't given where a jump in the difference between their MP2 correlation energies suggests otherwise, as at about 0.2% of points. MP2 and CCSD(T) correlate the outer 29 of the 47 electrons, and are given only at distances where a gap still lies between those and the rest. In MP2 tests of four heavy pairs that freeze shallow shells, that raised the repulsion by up to 4% at 20 to 110 eV, and by up to 16% at a few eV.", "formulas": "ZBL, Kr–C and Molière aren't calculations of this pair. They're the general screened Coulomb formulas that simulators of sputtering and implantation use, with the last two on Firsov's screening length, as in SDTrimSP's manual (Mutzke et al., report IPP 2019-02).", "numerical_checks": "A sample of 89 pairs was searched again, about twice as widely. Atoms with open d shells are the hardest to search, and there is one such atom in 39 of those pairs, and two in 14. Of the sample's 1845 distances, the second search was over 0.05 eV lower at 5 (at worst by 0.08 eV, for Mg–La at 2.2 Å, or 4% of its energy of 2.11 eV), and the first at 4 (at worst by 0.12 eV, for Br–Zr at 2 Å, or 7.1% of its energy of -1.67 eV). At 24 test geometries of 12 pairs, a much finer grid, exact integrals on the same density, and dropping fewer nearly dependent functions each moved r²SCAN's repulsion by at most 0.004 eV, and at most 0.7%.", "lab_check": "This sort of pair hasn't been checked against measurements, which we have only for pairs of noble gases. Pairs of noble gases missed our check against 26 curves of 14 pairs, which were fitted to the scattering of fast beams between 1954 and 1974, and mostly come from one review (Leonas, Sov. Phys. Usp. 15, 266 (1973)). At the middles of those curves, from 0.4 to 78 eV, r²SCAN's closest approach is off by a mean 5.4% (the mark was 5%, the signed mean is +3.7% and the worst 13%), CCSD(T)'s by 5.4% and the ZBL formula's by 9.7%. In its changes between pairs, of a mean 0.61 Å, r²SCAN is off by 21% (the mark was a third), with the right sign in 219 of the 222 over 0.1 Å.", "doubts": ["Some of these results are doubtful; see the notes after them."], "free_atoms_in_r²SCAN": {"Be": {"spin": 0, "highest_filled_level_eV": -5.75}, "Tc": {"spin": 5, "highest_filled_level_eV": -3.62}}, "energies_eV": [{"distance_Å": 0.1, "r²SCAN": 11639.0, "LDA": 11633.3, "PBE0": 11637.6, "ωB97M-V": 11639.3, "Hartree–Fock": 11644.2, "MP2": 11639.7, "CCSD(T)": 11641.0, "ZBL": 11906.9, "Kr–C": 11832.6, "Molière": 11308.0}, {"distance_Å": 0.125, "r²SCAN": 8010.5, "LDA": 8005.3, "PBE0": 8009.2, "ωB97M-V": 8010.6, "Hartree–Fock": 8015.2, "MP2": 8010.6, "CCSD(T)": 8011.9, "ZBL": 8247.1, "Kr–C": 8166.7, "Molière": 7818.8}, {"distance_Å": 0.15, "r²SCAN": 5790.4, "LDA": 5785.7, "PBE0": 5789.4, "ωB97M-V": 5790.5, "Hartree–Fock": 5795.0, "MP2": 5790.1, "CCSD(T)": 5791.4, "ZBL": 5996.8, "Kr–C": 5930.6, "Molière": 5687.2}, {"distance_Å": 0.2, "r²SCAN": 3389.3, "LDA": 3384.2, "PBE0": 3388.4, "ωB97M-V": 3389.5, "Hartree–Fock": 3394.8, "MP2": 3389.1, "CCSD(T)": 3390.6, "ZBL": 3483.0, "Kr–C": 3456.0, "Molière": 3335.3}, {"distance_Å": 0.25, "r²SCAN": 2201.3, "LDA": 2195.5, "PBE0": 2200.8, "ωB97M-V": 2202.0, "Hartree–Fock": 2208.9, "MP2": 2202.1, "CCSD(T)": 2203.7, "ZBL": 2195.0, "Kr–C": 2195.7, "Molière": 2148.7}, {"distance_Å": 0.3, "r²SCAN": 1491.7, "LDA": 1486.5, "PBE0": 1491.4, "ωB97M-V": 1492.3, "Hartree–Fock": 1499.1, "MP2": 1492.6, "CCSD(T)": 1494.0, "ZBL": 1460.9, "Kr–C": 1475.2, "Molière": 1475.9}, {"distance_Å": 0.35, "r²SCAN": 1028.2, "LDA": 1023.9, "PBE0": 1027.9, "ωB97M-V": 1028.5, "Hartree–Fock": 1034.1, "MP2": 1028.5, "CCSD(T)": 1029.5, "ZBL": 1012.1, "Kr–C": 1030.8, "Molière": 1061.2}, {"distance_Å": 0.4, "r²SCAN": 723.3, "LDA": 719.5, "PBE0": 723.1, "ωB97M-V": 723.5, "Hartree–Fock": 728.4, "MP2": 723.2, "CCSD(T)": 724.2, "ZBL": 723.5, "Kr–C": 741.9, "Molière": 789.0}, {"distance_Å": 0.45, "r²SCAN": 520.8, "LDA": 517.4, "PBE0": 520.7, "ωB97M-V": 521.0, "Hartree–Fock": 525.6, "MP2": 520.7, "CCSD(T)": 521.6, "ZBL": 530.4, "Kr–C": 546.5, "Molière": 601.4}, {"distance_Å": 0.5, "r²SCAN": 383.9, "LDA": 380.6, "PBE0": 383.7, "ωB97M-V": 384.1, "Hartree–Fock": 388.4, "MP2": 383.8, "CCSD(T)": 384.7, "ZBL": 397.1, "Kr–C": 410.4, "Molière": 467.0}, {"distance_Å": 0.6, "r²SCAN": 221.1, "LDA": 218.0, "PBE0": 221.0, "ωB97M-V": 221.4, "Hartree–Fock": 225.6, "MP2": 221.3, "CCSD(T)": 222.1, "ZBL": 233.9, "Kr–C": 242.3, "Molière": 293.2}, {"distance_Å": 0.7, "r²SCAN": 133.1, "LDA": 130.1, "PBE0": 132.9, "ωB97M-V": 133.3, "Hartree–Fock": 137.5, "MP2": 133.3, "CCSD(T)": 134.1, "ZBL": 145.1, "Kr–C": 150.2, "Molière": 190.9}, {"distance_Å": 0.8, "r²SCAN": 80.67, "LDA": 77.89, "PBE0": 80.47, "ωB97M-V": 80.79, "Hartree–Fock": 84.93, "MP2": 80.97, "CCSD(T)": 81.72, "ZBL": 93.46, "Kr–C": 96.65, "Molière": 127.4}, {"distance_Å": 0.9, "r²SCAN": 48.81, "LDA": 46.24, "PBE0": 48.61, "ωB97M-V": 48.86, "Hartree–Fock": 52.94, "MP2": 49.09, "CCSD(T)": 49.8, "ZBL": 62.02, "Kr–C": 64.08, "Molière": 86.51}, {"distance_Å": 1.0, "r²SCAN": 29.75, "LDA": 27.38, "PBE0": 29.6, "ωB97M-V": 29.79, "Hartree–Fock": 33.55, "MP2": 30.06, "CCSD(T)": 30.71, "ZBL": 42.13, "Kr–C": 43.49, "Molière": 59.52}, {"distance_Å": 1.1, "r²SCAN": 18.22, "LDA": 16.35, "PBE0": 18.18, "ωB97M-V": 18.49, "Hartree–Fock": 21.4, "MP2": 18.84, "CCSD(T)": 19.24, "ZBL": 29.19, "Kr–C": 30.07, "Molière": 41.38}, {"distance_Å": 1.2, "r²SCAN": 10.9, "LDA": 9.252, "PBE0": 10.91, "ωB97M-V": 11.22, "Hartree–Fock": 13.98, "MP2": 11.54, "CCSD(T)": 11.9, "ZBL": 20.56, "Kr–C": 21.1, "Molière": 29.02}, {"distance_Å": 1.3, "r²SCAN": 6.415, "LDA": 5.011, "PBE0": 6.48, "ωB97M-V": 6.809, "Hartree–Fock": 9.413, "MP2": 7.022, "CCSD(T)": 7.382, "ZBL": 14.7, "Kr–C": 14.99, "Molière": 20.49}, {"distance_Å": 1.4, "r²SCAN": 3.503, "LDA": 2.413, "PBE0": 3.631, "ωB97M-V": 4.01, "Hartree–Fock": 6.527, "MP2": 4.13, "CCSD(T)": 4.481, "ZBL": 10.65, "Kr–C": 10.75, "Molière": 14.55}, {"distance_Å": 1.5, "r²SCAN": 1.512, "LDA": 0.452, "PBE0": 1.682, "ωB97M-V": 2.113, "Hartree–Fock": 4.638, "MP2": 2.27, "CCSD(T)": 2.526, "ZBL": 7.806, "Kr–C": 7.768, "Molière": 10.39}, {"distance_Å": 1.6, "r²SCAN": 0.18, "LDA": -0.867, "PBE0": 0.368, "ωB97M-V": 0.83, "Hartree–Fock": 3.356, "MP2": 1.172, "CCSD(T)": 1.235, "ZBL": 5.789, "Kr–C": 5.65, "Molière": 7.452}, {"distance_Å": 1.8, "r²SCAN": -1.144, "LDA": -2.103, "PBE0": -0.943, "ωB97M-V": -0.458, "Hartree–Fock": 1.852, "MP2": 0.361, "CCSD(T)": 0.0, "ZBL": 3.283, "Kr–C": 3.036, "Molière": 3.876}, {"distance_Å": 2.0, "r²SCAN": -1.429, "LDA": -2.278, "PBE0": -1.221, "ωB97M-V": -0.736, "Hartree–Fock": 0.873, "MP2": -0.215, "CCSD(T)": -0.213, "ZBL": 1.93, "Kr–C": 1.657, "Molière": 2.042}], "closest_approach": {"about": "The turning point of a head-on collision with that energy in the centre-of-mass frame, by interpolating each method's energies.", "values": [{"energy_eV": 1, "distance_Å": {"r²SCAN": 1.533, "LDA": 1.468, "PBE0": 1.546, "ωB97M-V": 1.584, "Hartree–Fock": 1.967, "MP2": 1.628, "CCSD(T)": 1.623, "ZBL": 2.266, "Kr–C": 2.17, "Molière": 2.226}, "formulas'_errors_in_%_of_r²SCAN's_distance": {"ZBL": 47.8, "Kr–C": 41.5, "Molière": 45.2}, "of_the_methods_but_Hartree–Fock": {"spread_in_%_of_r²SCAN's_distance": 10.5, "against_ZBL": "all stop the atoms closer together"}}, {"energy_eV": 3, "distance_Å": {"r²SCAN": 1.422, "LDA": 1.374, "PBE0": 1.428, "ωB97M-V": 1.448, "Hartree–Fock": 1.637, "MP2": 1.455, "CCSD(T)": 1.472, "ZBL": 1.833, "Kr–C": 1.804, "Molière": 1.88}, "formulas'_errors_in_%_of_r²SCAN's_distance": {"ZBL": 28.9, "Kr–C": 26.9, "Molière": 32.2}, "of_the_methods_but_Hartree–Fock": {"spread_in_%_of_r²SCAN's_distance": 6.9, "against_ZBL": "all stop the atoms closer together"}}, {"energy_eV": 10, "distance_Å": {"r²SCAN": 1.217, "LDA": 1.187, "PBE0": 1.217, "ωB97M-V": 1.223, "Hartree–Fock": 1.284, "MP2": 1.229, "CCSD(T)": 1.237, "ZBL": 1.42, "Kr–C": 1.422, "Molière": 1.511}, "formulas'_errors_in_%_of_r²SCAN's_distance": {"ZBL": 16.7, "Kr–C": 16.9, "Molière": 24.2}, "of_the_methods_but_Hartree–Fock": {"spread_in_%_of_r²SCAN's_distance": 4.1, "against_ZBL": "all stop the atoms closer together"}}, {"energy_eV": 30, "distance_Å": {"r²SCAN": 0.998, "LDA": 0.982, "PBE0": 0.997, "ωB97M-V": 0.999, "Hartree–Fock": 1.025, "MP2": 1.0, "CCSD(T)": 1.005, "ZBL": 1.092, "Kr–C": 1.101, "Molière": 1.191}, "formulas'_errors_in_%_of_r²SCAN's_distance": {"ZBL": 9.4, "Kr–C": 10.3, "Molière": 19.3}, "of_the_methods_but_Hartree–Fock": {"spread_in_%_of_r²SCAN's_distance": 2.3, "against_ZBL": "all stop the atoms closer together"}}, {"energy_eV": 100, "distance_Å": {"r²SCAN": 0.757, "LDA": 0.751, "PBE0": 0.757, "ωB97M-V": 0.757, "Hartree–Fock": 0.766, "MP2": 0.758, "CCSD(T)": 0.759, "ZBL": 0.784, "Kr–C": 0.792, "Molière": 0.862}, "formulas'_errors_in_%_of_r²SCAN's_distance": {"ZBL": 3.6, "Kr–C": 4.6, "Molière": 13.9}, "of_the_methods_but_Hartree–Fock": {"spread_in_%_of_r²SCAN's_distance": 1.0, "against_ZBL": "all stop the atoms closer together"}}, {"energy_eV": 300, "distance_Å": {"r²SCAN": 0.543, "LDA": 0.541, "PBE0": 0.543, "ωB97M-V": 0.543, "Hartree–Fock": 0.546, "MP2": 0.543, "CCSD(T)": 0.544, "ZBL": 0.552, "Kr–C": 0.558, "Molière": 0.595}, "formulas'_errors_in_%_of_r²SCAN's_distance": {"ZBL": 1.5, "Kr–C": 2.7, "Molière": 9.5}, "of_the_methods_but_Hartree–Fock": {"spread_in_%_of_r²SCAN's_distance": 0.5, "against_ZBL": "all stop the atoms closer together"}}, {"energy_eV": 1000, "distance_Å": {"r²SCAN": 0.3539, "LDA": 0.3533, "PBE0": 0.3538, "ωB97M-V": 0.3539, "Hartree–Fock": 0.3547, "MP2": 0.3539, "CCSD(T)": 0.354, "ZBL": 0.3517, "Kr–C": 0.3545, "Molière": 0.3596}, "formulas'_errors_in_%_of_r²SCAN's_distance": {"ZBL": -0.6, "Kr–C": 0.2, "Molière": 1.6}, "of_the_methods_but_Hartree–Fock": {"spread_in_%_of_r²SCAN's_distance": 0.2, "against_ZBL": "all stop the atoms farther apart"}}, {"energy_eV": 3000, "distance_Å": {"r²SCAN": 0.2133, "LDA": 0.2131, "PBE0": 0.2133, "ωB97M-V": 0.2133, "Hartree–Fock": 0.2135, "MP2": 0.2133, "CCSD(T)": 0.2134, "ZBL": 0.2154, "Kr–C": 0.2148, "Molière": 0.2113}, "formulas'_errors_in_%_of_r²SCAN's_distance": {"ZBL": 1.0, "Kr–C": 0.7, "Molière": -0.9}, "of_the_methods_but_Hartree–Fock": {"spread_in_%_of_r²SCAN's_distance": 0.1, "against_ZBL": "all stop the atoms closer together"}}]}, "momentum_transfer_cross_section": {"about": "The classical scattering integral of 1 − cos θ over the impact area, at that energy in the centre-of-mass frame, by our own quadrature. A calculated curve counts only where it's positive, so the pair's attraction is left out. The nuclear stopping is the energy that the moving atom loses to one at rest, integrated over the impact area, and so is that area times half its loss in a head-on collision. It's for the elements' mean masses, and leaves out electronic stopping.", "values": [{"energy_eV": 100, "area_Å²": {"r²SCAN": 2.17, "LDA": 2.13, "PBE0": 2.17, "ωB97M-V": 2.17, "MP2": 2.17, "CCSD(T)": 2.18, "ZBL": 2.4, "Kr–C": 2.45, "Molière": 2.9}, "formulas'_errors_in_%_of_r²SCAN's_area": {"ZBL": 10.3, "Kr–C": 12.5, "Molière": 33.5}, "nuclear_stopping": {"Be on Tc": {"energy_in_the_laboratory_eV": 109, "eV_Å²": {"r²SCAN": 36.6, "ZBL": 40.4}}, "Tc on Be": {"energy_in_the_laboratory_eV": 1186, "eV_Å²": {"r²SCAN": 398.0, "ZBL": 439.0}}}}, {"energy_eV": 300, "area_Å²": {"r²SCAN": 1.19, "LDA": 1.18, "PBE0": 1.19, "ωB97M-V": 1.19, "MP2": 1.19, "CCSD(T)": 1.2, "ZBL": 1.24, "Kr–C": 1.27, "Molière": 1.48}, "formulas'_errors_in_%_of_r²SCAN's_area": {"ZBL": 3.7, "Kr–C": 6.2, "Molière": 23.9}, "nuclear_stopping": {"Be on Tc": {"energy_in_the_laboratory_eV": 328, "eV_Å²": {"r²SCAN": 60.4, "ZBL": 62.7}}, "Tc on Be": {"energy_in_the_laboratory_eV": 3559, "eV_Å²": {"r²SCAN": 656.0, "ZBL": 681.0}}}}, {"energy_eV": 1000, "area_Å²": {"r²SCAN": 0.533, "LDA": 0.531, "PBE0": 0.533, "ωB97M-V": 0.533, "MP2": 0.533, "CCSD(T)": 0.534, "ZBL": 0.535, "Kr–C": 0.547, "Molière": 0.591}, "formulas'_errors_in_%_of_r²SCAN's_area": {"ZBL": 0.3, "Kr–C": 2.5, "Molière": 10.8}, "nuclear_stopping": {"Be on Tc": {"energy_in_the_laboratory_eV": 1092, "eV_Å²": {"r²SCAN": 89.9, "ZBL": 90.2}}, "Tc on Be": {"energy_in_the_laboratory_eV": 11864, "eV_Å²": {"r²SCAN": 977.0, "ZBL": 980.0}}}}, {"energy_eV": 3000, "area_Å²": {"r²SCAN": 0.22, "LDA": 0.219, "PBE0": 0.22, "ωB97M-V": 0.22, "MP2": 0.22, "CCSD(T)": 0.22, "ZBL": 0.218, "Kr–C": 0.219, "Molière": 0.219}, "formulas'_errors_in_%_of_r²SCAN's_area": {"ZBL": -0.8, "Kr–C": -0.2, "Molière": -0.2}, "nuclear_stopping": {"Be on Tc": {"energy_in_the_laboratory_eV": 3276, "eV_Å²": {"r²SCAN": 111.0, "ZBL": 110.0}}, "Tc on Be": {"energy_in_the_laboratory_eV": 35592, "eV_Å²": {"r²SCAN": 1210.0, "ZBL": 1200.0}}}}]}, "electronic_states": {"about": "In r²SCAN. The screening is the energy as a share of the bare nuclei's repulsion. The spin is the excess of electrons with one spin over those with the other, or 2S. Where S² is well over S(S + 1), the determinant mixes several spin states, and its spin needn't be the true ground state's. Other methods' spins are given where their lowest configuration's differs. A dipole is positive if the second atom's end is. The next configuration's energy is over the lowest's, and is given only where one that was run lies within 1 eV. It has to differ in its numbers of σ, π, δ or φ electrons, or of doubly filled orbitals.", "values": [{"distance_Å": 0.1, "screening": 0.47, "electrons": "19 σ, 20 π, 8 δ", "spin": 1, "S²": 0.75, "highest_filled_level_eV": -4.55, "dipole_D": 1.1, "starts_tried": 6}, {"distance_Å": 0.125, "screening": 0.404, "electrons": "19 σ, 20 π, 8 δ", "spin": 1, "S²": 0.75, "highest_filled_level_eV": -4.66, "dipole_D": 1.06, "starts_tried": 7}, {"distance_Å": 0.15, "screening": 0.351, "electrons": "19 σ, 20 π, 8 δ", "spin": 1, "S²": 0.75, "highest_filled_level_eV": -4.75, "dipole_D": 1.02, "starts_tried": 7}, {"distance_Å": 0.2, "screening": 0.274, "electrons": "19 σ, 20 π, 8 δ", "spin": 1, "S²": 0.75, "highest_filled_level_eV": -4.86, "dipole_D": 1.03, "starts_tried": 7}, {"distance_Å": 0.25, "screening": 0.222, "electrons": "19 σ, 20 π, 8 δ", "spin": 1, "S²": 0.75, "highest_filled_level_eV": -4.92, "dipole_D": 1.13, "starts_tried": 7}, {"distance_Å": 0.3, "screening": 0.181, "electrons": "19 σ, 20 π, 8 δ", "spin": 1, "S²": 0.75, "highest_filled_level_eV": -3.96, "dipole_D": 1.09, "next_configuration_eV": 0.6, "starts_tried": 14}, {"distance_Å": 0.35, "screening": 0.145, "electrons": "20 σ, 20 π, 7 δ", "spin": 1, "S²": 0.75, "highest_filled_level_eV": -4.94, "dipole_D": 1.76, "next_configuration_eV": 0.29, "starts_tried": 9}, {"distance_Å": 0.4, "screening": 0.117, "electrons": "20 σ, 20 π, 7 δ", "spin": 1, "S²": 0.75, "highest_filled_level_eV": -5.11, "dipole_D": 2.01, "starts_tried": 12}, {"distance_Å": 0.45, "screening": 0.0946, "electrons": "20 σ, 20 π, 7 δ", "spin": 1, "S²": 0.75, "highest_filled_level_eV": -4.81, "dipole_D": 2.31, "starts_tried": 10}, {"distance_Å": 0.5, "screening": 0.0775, "electrons": "20 σ, 20 π, 7 δ", "spin": 1, "S²": 0.75, "highest_filled_level_eV": -4.51, "dipole_D": 2.61, "starts_tried": 11}, {"distance_Å": 0.6, "screening": 0.0536, "electrons": "20 σ, 20 π, 7 δ", "spin": 1, "S²": 0.75, "highest_filled_level_eV": -4.13, "dipole_D": 3.09, "starts_tried": 15}, {"distance_Å": 0.7, "screening": 0.0376, "electrons": "20 σ, 20 π, 7 δ", "spin": 1, "S²": 0.75, "highest_filled_level_eV": -3.92, "dipole_D": 3.33, "starts_tried": 14}, {"distance_Å": 0.8, "screening": 0.0261, "electrons": "20 σ, 20 π, 7 δ", "spin": 1, "S²": 0.76, "highest_filled_level_eV": -3.79, "dipole_D": 3.33, "starts_tried": 14}, {"distance_Å": 0.9, "screening": 0.0177, "electrons": "20 σ, 20 π, 7 δ", "spin": 1, "S²": 0.76, "highest_filled_level_eV": -3.69, "dipole_D": 3.21, "starts_tried": 14}, {"distance_Å": 1.0, "screening": 0.012, "electrons": "20 σ, 20 π, 7 δ", "spin": 1, "S²": 0.77, "highest_filled_level_eV": -3.6, "dipole_D": 3.05, "spin_in_other_methods": {"Hartree–Fock": 3}, "next_configuration_eV": 0.56, "starts_tried": 16}, {"distance_Å": 1.1, "screening": 0.00809, "electrons": "21 σ, 20 π, 6 δ", "spin": 3, "S²": 3.88, "highest_filled_level_eV": -4.43, "dipole_D": 0.41, "next_configuration_eV": 0.38, "starts_tried": 16}, {"distance_Å": 1.2, "screening": 0.00528, "electrons": "21 σ, 20 π, 6 δ", "spin": 3, "S²": 3.91, "highest_filled_level_eV": -5.03, "dipole_D": 1.35, "starts_tried": 16}, {"distance_Å": 1.3, "screening": 0.00337, "electrons": "21 σ, 20 π, 6 δ", "spin": 3, "S²": 3.97, "highest_filled_level_eV": -5.33, "dipole_D": 1.84, "starts_tried": 15}, {"distance_Å": 1.4, "screening": 0.00198, "electrons": "21 σ, 20 π, 6 δ", "spin": 3, "S²": 3.98, "highest_filled_level_eV": -5.29, "dipole_D": 1.91, "starts_tried": 15}, {"distance_Å": 1.5, "screening": 0.000916, "electrons": "21 σ, 20 π, 6 δ", "spin": 3, "S²": 3.93, "highest_filled_level_eV": -5.35, "dipole_D": 1.71, "starts_tried": 15}, {"distance_Å": 1.6, "screening": 0.000116, "electrons": "21 σ, 20 π, 6 δ", "spin": 3, "S²": 3.91, "highest_filled_level_eV": -5.14, "dipole_D": 1.5, "next_configuration_eV": 0.82, "starts_tried": 15}, {"distance_Å": 1.8, "screening": -0.000832, "electrons": "21 σ, 20 π, 6 δ", "spin": 3, "S²": 3.96, "highest_filled_level_eV": -4.41, "dipole_D": 1.17, "next_configuration_eV": 0.43, "starts_tried": 15}, {"distance_Å": 2.0, "screening": -0.00115, "electrons": "21 σ, 20 π, 6 δ", "spin": 3, "S²": 4.12, "highest_filled_level_eV": -3.99, "dipole_D": 0.93, "spin_in_other_methods": {"Hartree–Fock": 5, "MP2": 5}, "next_configuration_eV": 0.12, "starts_tried": 21}]}, "convergence_with_the_basis": [{"distance_Å": 0.2, "r²SCAN_eV": {"double_zeta": 3400.6, "triple_zeta": 3389.3, "quadruple_zeta": 3388.2}, "triple_over_quadruple_in_%": 0.0}, {"distance_Å": 0.5, "r²SCAN_eV": {"double_zeta": 385.2, "triple_zeta": 383.9, "quadruple_zeta": 383.6}, "triple_over_quadruple_in_%": 0.1}, {"distance_Å": 1.0, "r²SCAN_eV": {"double_zeta": 30.24, "triple_zeta": 29.75, "quadruple_zeta": 29.66}, "triple_over_quadruple_in_%": 0.3}, {"distance_Å": 1.4, "r²SCAN_eV": {"double_zeta": 3.61, "triple_zeta": 3.503, "quadruple_zeta": 3.485}, "triple_over_quadruple_in_%": 0.5}], "against_VASP": {"about": "How close VASP's PAW files can come. These are other runs than those above: r²SCAN without spin and with Fermi smearing of 0.3 eV, for the pair and its atoms, so that both codes treat spin and occupations alike. The values are free energies. VASP had its PBE-made files, a cubic box of 11 Å and the stated cutoff. Its error is against PySCF with all electrons, and includes those of its frozen cores, its overlapping spheres, its cutoff and its box, and that of PySCF's basis. The box's reached 3.5% in tests with Cs, at 3 eV. VASP's error is given as a percentage only where the all-electron repulsion is over 3 eV. A null is a run that didn't converge or finish, as VASP's may not where its spheres overlap far.", "values": [{"distance_Å": 0.6, "all_electrons_eV": 218.6, "VASP_eV": {"Be and Tc at 400 eV": 88.73, "Be_sv and Tc_pv at 400 eV": 274.0, "Be_sv_GW and Tc_sv_GW at 900 eV": 265.4}, "error_in_%": {"Be and Tc at 400 eV": -59.4, "Be_sv and Tc_pv at 400 eV": 25.3, "Be_sv_GW and Tc_sv_GW at 900 eV": 21.4}}, {"distance_Å": 0.7, "all_electrons_eV": 130.6, "VASP_eV": {"Be and Tc at 400 eV": 58.22, "Be_sv and Tc_pv at 400 eV": 153.8, "Be_sv_GW and Tc_sv_GW at 900 eV": 147.6}, "error_in_%": {"Be and Tc at 400 eV": -55.4, "Be_sv and Tc_pv at 400 eV": 17.8, "Be_sv_GW and Tc_sv_GW at 900 eV": 13.0}}, {"distance_Å": 0.8, "all_electrons_eV": 78.19, "VASP_eV": {"Be and Tc at 400 eV": 38.02, "Be_sv and Tc_pv at 400 eV": 82.31, "Be_sv_GW and Tc_sv_GW at 900 eV": 84.23}, "error_in_%": {"Be and Tc at 400 eV": -51.4, "Be_sv and Tc_pv at 400 eV": 5.3, "Be_sv_GW and Tc_sv_GW at 900 eV": 7.7}}, {"distance_Å": 0.9, "all_electrons_eV": 46.33, "VASP_eV": {"Be and Tc at 400 eV": 24.52, "Be_sv and Tc_pv at 400 eV": 42.82, "Be_sv_GW and Tc_sv_GW at 900 eV": 48.88}, "error_in_%": {"Be and Tc at 400 eV": -47.1, "Be_sv and Tc_pv at 400 eV": -7.6, "Be_sv_GW and Tc_sv_GW at 900 eV": 5.5}}, {"distance_Å": 1.0, "all_electrons_eV": 27.26, "VASP_eV": {"Be and Tc at 400 eV": 15.79, "Be_sv and Tc_pv at 400 eV": 22.73, "Be_sv_GW and Tc_sv_GW at 900 eV": 28.45}, "error_in_%": {"Be and Tc at 400 eV": -42.1, "Be_sv and Tc_pv at 400 eV": -16.6, "Be_sv_GW and Tc_sv_GW at 900 eV": 4.4}}, {"distance_Å": 1.1, "all_electrons_eV": 16.04, "VASP_eV": {"Be and Tc at 400 eV": 10.2, "Be_sv and Tc_pv at 400 eV": 13.06, "Be_sv_GW and Tc_sv_GW at 900 eV": 16.6}, "error_in_%": {"Be and Tc at 400 eV": -36.4, "Be_sv and Tc_pv at 400 eV": -18.6, "Be_sv_GW and Tc_sv_GW at 900 eV": 3.5}}, {"distance_Å": 1.2, "all_electrons_eV": 9.317, "VASP_eV": {"Be and Tc at 400 eV": 6.494, "Be_sv and Tc_pv at 400 eV": 8.141, "Be_sv_GW and Tc_sv_GW at 900 eV": 9.619}, "error_in_%": {"Be and Tc at 400 eV": -30.3, "Be_sv and Tc_pv at 400 eV": -12.6, "Be_sv_GW and Tc_sv_GW at 900 eV": 3.2}}, {"distance_Å": 1.3, "all_electrons_eV": 5.036, "VASP_eV": {"Be and Tc at 400 eV": 3.83, "Be_sv and Tc_pv at 400 eV": 5.014, "Be_sv_GW and Tc_sv_GW at 900 eV": 5.234}, "error_in_%": {"Be and Tc at 400 eV": -23.9, "Be_sv and Tc_pv at 400 eV": -0.4, "Be_sv_GW and Tc_sv_GW at 900 eV": 3.9}}, {"distance_Å": 1.4, "all_electrons_eV": 2.141, "VASP_eV": {"Be and Tc at 400 eV": 1.718, "Be_sv and Tc_pv at 400 eV": 2.514, "Be_sv_GW and Tc_sv_GW at 900 eV": 2.271}}, {"distance_Å": 1.5, "all_electrons_eV": 0.12, "VASP_eV": {"Be and Tc at 400 eV": 0.02, "Be_sv and Tc_pv at 400 eV": 0.451, "Be_sv_GW and Tc_sv_GW at 900 eV": 0.205}}, {"distance_Å": 1.6, "all_electrons_eV": -1.221, "VASP_eV": {"Be and Tc at 400 eV": -1.206, "Be_sv and Tc_pv at 400 eV": -1.035, "Be_sv_GW and Tc_sv_GW at 900 eV": -1.164}}, {"distance_Å": 1.8, "all_electrons_eV": -2.517, "VASP_eV": {"Be and Tc at 400 eV": -2.461, "Be_sv and Tc_pv at 400 eV": -2.474, "Be_sv_GW and Tc_sv_GW at 900 eV": -2.482}}]}, "notes_on_the_results": {"doubts": ["r²SCAN's lowest free Tc atom has a hybrid of s and dz², where Hartree–Fock's and CCSD(T)'s is d⁵s². So their curves end in unlike atoms, and r²SCAN's last few eV are less sure, as are the formulas' errors against them.", "At 2 Å a coupled-cluster amplitude is over 0.25, so one determinant describes the pair poorly, and MP2 and CCSD(T) are less sure there."]}, "run_times": ["a free atom's levels in PySCF, in r²SCAN and then Hartree–Fock, to choose its frozen core, 2 runs (1 atoms): 2 to 6 s each on 16 vCPUs (AMD EPYC).", "all-electron runs of a free atom in PySCF: a search of its configurations in r²SCAN, and then LDA, PBE0, ωB97M-V, Hartree–Fock, MP2 and CCSD(T), 2 runs (1 atoms): 8 to 303 s each on 16 vCPUs (AMD EPYC).", "all-electron runs of the pair at each distance in PySCF: a search of its configurations in r²SCAN, and then LDA, PBE0, ωB97M-V, Hartree–Fock, MP2 and CCSD(T) (2 atoms): 1,739 s on 32 vCPUs (AMD EPYC).", "a search of the pair's configurations, in all-electron Hartree–Fock in PySCF (2 atoms): 818 s on 16 vCPUs (Intel Xeon).", "all-electron runs of a free atom in PySCF, from each high-spin filling of its s and d orbitals: r²SCAN, LDA, PBE0, ωB97M-V, Hartree–Fock, MP2 and CCSD(T) (1 atoms): 911 s on 16 vCPUs (AMD EPYC).", "all-electron runs of the pair in PySCF, in each method, from its free atoms' Hartree–Fock orbitals (2 atoms): 1,387 s on 16 vCPUs (Intel Xeon).", "all-electron r²SCAN single points without spin in PySCF, of the pair and its atoms (2 atoms): 65 s on 16 vCPUs (AMD EPYC)."]}